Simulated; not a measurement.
{"formula": "CaCuRhF6", "space_group": "P4_2nm", "property": "infrared spectrum", "method": {"name": "r²SCAN, from the harmonic vibrations at Γ and the Born charges", "program": "dft", "known_error": "In our tests of r²SCAN on 200 measured infrared and Raman lines of 41 crystals, half of the frequencies were within 1.6% and nine in ten within 7%, soft ones worst, but no intensity was compared with a measurement."}, "notes": ["By symmetry, the optical modes are 3B1 + 9B2, seen in Raman spectra alone; 8A1 + 14E, seen in both Raman and infrared spectra; and 3A2, seen in neither.", "Only a few kinds of bond are examined in naming a mode's motion, so it may also stretch others.", "The lines are at their harmonic, transverse frequencies. Stability away from Γ wasn't calculated. Intensities are areas, averaged over directions and for a mole of the formula as it's written. A relative one has the largest as 100, and is null where symmetry forbids the line. Brackets give the direction of the field that is absorbed. Only the main shares of the kinetic energy are given.", "The remaining notes are on the crystal's structure and ground state.", "r²SCAN puts Cu's and Ag's filled d levels too high, so such a compound's gap is typically 1 to 2 eV too narrow, and can close."], "values": {"infrared_active_lines": 22, "strongest_line_cm-1": 450, "its_intensity_km_per_mol": 923, "total_intensity_km_per_mol": 2664, "highest_polar_longitudinal_frequency_cm-1": 521, "lines": [{"frequency_cm-1": 36, "symmetry": "B1", "relative_intensity": null, "raman_active": true, "kinetic_energy": "F 100%"}, {"frequency_cm-1": 57, "symmetry": "E (⊥ c)", "relative_intensity": 0, "raman_active": true, "kinetic_energy": "F 45%, Rh 36%"}, {"frequency_cm-1": 65, "symmetry": "E (⊥ c)", "relative_intensity": 0, "raman_active": true, "kinetic_energy": "Ca 36%, Cu 34%, F 27%"}, {"frequency_cm-1": 80, "symmetry": "A2", "relative_intensity": null, "raman_active": false, "kinetic_energy": "F 100%"}, {"frequency_cm-1": 107, "symmetry": "E (⊥ c)", "relative_intensity": 3, "raman_active": true, "kinetic_energy": "F 72%, Cu 17%"}, {"frequency_cm-1": 126, "symmetry": "B2", "relative_intensity": null, "raman_active": true, "kinetic_energy": "Cu 40%, Rh 30%, F 21%"}, {"frequency_cm-1": 140, "symmetry": "E (⊥ c)", "relative_intensity": 6, "raman_active": true, "kinetic_energy": "Cu 64%, F 25%"}, {"frequency_cm-1": 157, "symmetry": "B2", "relative_intensity": null, "raman_active": true, "kinetic_energy": "Rh 33%, F 31%, Cu 29%"}, {"frequency_cm-1": 158, "symmetry": "E (⊥ c)", "relative_intensity": 6, "raman_active": true, "kinetic_energy": "F 70%, Ca 20%"}, {"frequency_cm-1": 179, "symmetry": "A2", "relative_intensity": null, "raman_active": false, "kinetic_energy": "F 100%"}, {"frequency_cm-1": 181, "symmetry": "A1 (∥ c)", "relative_intensity": 7, "raman_active": true, "kinetic_energy": "Cu 79%", "motion": "stretches Cu–F"}, {"frequency_cm-1": 183, "symmetry": "E (⊥ c)", "relative_intensity": 0, "raman_active": true, "kinetic_energy": "Cu 43%, F 41%"}, {"frequency_cm-1": 188, "symmetry": "B1", "relative_intensity": null, "raman_active": true, "kinetic_energy": "F 100%"}, {"frequency_cm-1": 202, "symmetry": "B2", "relative_intensity": null, "raman_active": true, "kinetic_energy": "Ca 42%, F 36%, Cu 21%"}, {"frequency_cm-1": 203, "symmetry": "A1 (∥ c)", "relative_intensity": 6, "raman_active": true, "kinetic_energy": "F 52%, Ca 33%"}, {"frequency_cm-1": 208, "symmetry": "A2", "relative_intensity": null, "raman_active": false, "kinetic_energy": "F 100%"}, {"frequency_cm-1": 211, "symmetry": "B1", "relative_intensity": null, "raman_active": true, "kinetic_energy": "F 100%"}, {"frequency_cm-1": 213, "symmetry": "E (⊥ c)", "relative_intensity": 3, "raman_active": true, "kinetic_energy": "F 81%"}, {"frequency_cm-1": 229, "symmetry": "E (⊥ c)", "relative_intensity": 5, "raman_active": true, "kinetic_energy": "F 75%"}, {"frequency_cm-1": 264, "symmetry": "E (⊥ c)", "relative_intensity": 15, "raman_active": true, "kinetic_energy": "F 64%, Ca 18%, Rh 17%"}, {"frequency_cm-1": 267, "symmetry": "B2", "relative_intensity": null, "raman_active": true, "kinetic_energy": "F 92%", "motion": "stretches Cu–F"}, {"frequency_cm-1": 290, "symmetry": "A1 (∥ c)", "relative_intensity": 5, "raman_active": true, "kinetic_energy": "F 68%, Ca 31%"}, {"frequency_cm-1": 290, "symmetry": "E (⊥ c)", "relative_intensity": 0, "raman_active": true, "kinetic_energy": "F 61%, Ca 31%"}, {"frequency_cm-1": 291, "symmetry": "B2", "relative_intensity": null, "raman_active": true, "kinetic_energy": "F 90%", "motion": "stretches Cu–F"}, {"frequency_cm-1": 305, "symmetry": "E (⊥ c)", "relative_intensity": 0, "raman_active": true, "kinetic_energy": "F 64%, Ca 33%"}, {"frequency_cm-1": 305, "symmetry": "A1 (∥ c)", "relative_intensity": 0, "raman_active": true, "kinetic_energy": "F 87%", "motion": "stretches Cu–F"}, {"frequency_cm-1": 336, "symmetry": "A1 (∥ c)", "relative_intensity": 24, "raman_active": true, "kinetic_energy": "F 83%, Ca 16%"}, {"frequency_cm-1": 378, "symmetry": "B2", "relative_intensity": null, "raman_active": true, "kinetic_energy": "F 64%, Ca 34%"}, {"frequency_cm-1": 415, "symmetry": "E (⊥ c)", "relative_intensity": 10, "raman_active": true, "kinetic_energy": "F 91%", "motion": "stretches Rh–F"}, {"frequency_cm-1": 430, "symmetry": "A1 (∥ c)", "relative_intensity": 24, "raman_active": true, "kinetic_energy": "F 77%, Rh 23%", "motion": "stretches Rh–F"}, {"frequency_cm-1": 434, "symmetry": "B2", "relative_intensity": null, "raman_active": true, "kinetic_energy": "F 87%", "motion": "stretches Rh–F"}, {"frequency_cm-1": 450, "symmetry": "E (⊥ c)", "relative_intensity": 100, "raman_active": true, "kinetic_energy": "F 71%, Rh 28%", "motion": "stretches Rh–F"}, {"frequency_cm-1": 453, "symmetry": "B2", "relative_intensity": null, "raman_active": true, "kinetic_energy": "F 99%", "motion": "stretches Rh–F"}, {"frequency_cm-1": 455, "symmetry": "A1 (∥ c)", "relative_intensity": 0, "raman_active": true, "kinetic_energy": "F 94%", "motion": "stretches Rh–F"}, {"frequency_cm-1": 467, "symmetry": "E (⊥ c)", "relative_intensity": 45, "raman_active": true, "kinetic_energy": "F 76%, Rh 21%", "motion": "stretches Rh–F"}, {"frequency_cm-1": 491, "symmetry": "A1 (∥ c)", "relative_intensity": 29, "raman_active": true, "kinetic_energy": "F 94%", "motion": "stretches Rh–F"}, {"frequency_cm-1": 525, "symmetry": "B2", "relative_intensity": null, "raman_active": true, "kinetic_energy": "F 79%, Rh 18%", "motion": "stretches Rh–F"}]}, "structure": {"cell": {"a": 4.928, "c": 9.941}, "sites": [["Ca", "2a", 0, 0, 0], ["Cu", "2a", 0, 0, 0.3288], ["Rh", "2a", 0, 0, 0.6678], ["F", "4c", 0.1813, 0.1813, 0.5086], ["F", "4c", 0.1981, 0.1981, 0.8174], ["F", "4c", 0.21, 0.21, 0.1728]], "relaxed_in": "r²SCAN", "starting_structure": "a calculated one from the Alexandria database"}, "ground_state": {"method": "r²SCAN", "program": "dft", "energy_above_hull_meV_per_atom": 128, "magnetic_order": "none"}, "notes_on_the_results": {"notes": ["The Born charges, as means over directions and each element's atoms, are 2.68 for Ca, 1.16 for Cu, 2.40 for Rh and −1.04 for F. A line's dipole needn't follow from the mean Born charges, since their principal values run from 0.58 to 1.64 for Cu, from 1.50 to 3.32 for Rh and from −2.89 to −0.01 for F."]}, "run_times": {"this_property": ["r²SCAN DFPT Γ-point phonons, permittivity and Born charges with their ground state (18 atoms, 192 k-points, further k-points of its own for the field's response): 4.8 min on 16 vCPUs (Intel Xeon)."]}}